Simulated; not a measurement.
{"formula": "MnCr2AsO8", "space_group": "Cmmm", "property": "band gap", "method": {"name": "HSE06, without phonons or spin–orbit coupling", "program": "dft", "known_error": "In our tests HSE06 and r²SCAN disagreed on which magnets are half-metals, as on Co₂MnSi and Co₂FeSi, and we have no test of one spin's gap against measurement."}, "notes": ["HSE06 exaggerates a metal's splitting of the spins, and can make a half-metal of one that really has no such gap, or no moments.", "The calculation keeps the crystal's symmetry, so it could miss a gap that needs orbitals or charges to order, or atoms to pair.", "The remaining notes are on the crystal's structure and ground state.", "r²SCAN+U can choose the wrong magnetic order, or give one to a crystal that really has none."], "caution": "The crystal's structure or ground state is in some doubt; see the notes after the results.", "values": {"band_gap_eV": 0.0, "gap_of_one_spin_eV": 2.94}, "structure": {"cell": {"a": 6.2, "b": 6.302, "c": 5.788}, "sites": [["Mn", "2a", 0, 0, 0], ["Cr", "4l", 0, 0.5, 0.2483], ["As", "2d", 0, 0, 0.5], ["O", "4g", 0.3015, 0, 0], ["O", "4h", 0.2945, 0, 0.5], ["O", "8n", 0, 0.1889, 0.2572]], "relaxed_in": "r²SCAN+U (U = 1.7 eV on Mn and 1 eV on Cr)", "starting_structure": "a calculated one from the Alexandria database"}, "ground_state": {"method": "r²SCAN+U", "program": "dft", "energy_above_hull_meV_per_atom": 13, "band_gap_eV": 0.0, "magnetic_order": "ferrimagnetic"}, "notes_on_the_results": {"notes": ["The valence and conduction bands overlap, by at least 0.50 eV.", "It is a half-metal in HSE06: the minority spin has a gap of 2.94 eV, with the Fermi level about 1.1 eV above the gap's lower edge.", "In r²SCAN+U it is a half-metal too.", "The remaining notes are on the crystal's structure and ground state.", "The crystal comes out as a metal with its U, which suits insulators: a U favours moments, and an order of charges or orbitals that would open a gap can be missed."]}, "run_times": {"this_property": ["HSE06 single point with band energies, 2 runs (12 atoms, 180 k-points, bands at 9 k-points, spin-polarised): 70 to 75 s each on 16 vCPUs (AMD EPYC).", "PBEsol+U single point, 6 runs (12 atoms, 32 k-points, spin-polarised): 7 to 9 s each on 4 vCPUs (AMD EPYC), summing to 51 s.", "PBEsol+U search for the lowest filling of the orbitals (12 atoms, 32 k-points, spin-polarised, light settings): 7 s on 4 vCPUs (AMD EPYC).", "Together these used 43 vCPU-minutes."]}}